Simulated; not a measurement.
{"material": "amorphous Nb₀.₉Ga₀.₁O₂.₄ on InGaAs₂", "family": "amorphous insulators on silicon, germanium and other cubic channels", "design": {"channel": "InGaAs2", "host": "Nb", "guest": "Ga", "share": 0.1, "nitrogen": 0}, "what": "one periodic stack of amorphous Nb₀.₉Ga₀.₁O₂.₄ and InGaAs₂(001), with two interfaces", "formula": "Ga28In24Nb36As40O108", "method": "A stack is periodic, with two abrupt interfaces on InGaAs₂(001), and has no native oxide, interlayer, hydrogen or fixed charge. Both of the channel's faces end in Ga and In. The insulator has just enough extra anions to take the electrons of the faces' cut bonds. The channel is an unstrained, ordered cell of eight atoms, and not a random alloy. The insulator was melted and quenched between the faces by the learned potential PET-MAD, with every mass set to 25 u, under restraints that keep the channel whole, its back bonds free of anions, the anions apart and the film unpolarised. Then r²SCAN relaxed it for up to about eight steps at one k-point, with the channel's inner planes held, and lined up the two sides by the potentials at their atoms. The insulator's edges are medians over 6 cells of the glass alone, which PET-MAD quenched and r²SCAN relaxed. They are from PBE0 with 1/ε∞ of exact exchange, in one snapshot of PET-MAD's zero-point and 300 K vibrations. The channel's edges are HSE06's at r²SCAN's lattice, with the valence edge raised as spin–orbit coupling raises r²SCAN's. The code is our DFT code, but for the channel's lattice and spin–orbit shift and the glass's ε∞, which are VASP's.", "check_against_measurements": {"summary": "This method failed its check, against internal photoemission from one group on 12 channels and photoemission from seven groups on silicon. Between channels, a change in the insulator's conduction edge over the channel's valence edge was 0.68 eV off (root mean square), where 0.5 was allowed and predicting no change gives 0.70. A change of insulator was 0.69 eV off for electrons, against 0.64, and 0.87 for holes, against 0.92. Without silica, both were about twice as far off as predicting no change. Against internal photoemission, the conduction edges of insulators other than silica lay 0.5 eV too low on silicon, on average, and 0.5 eV too high on germanium. Barriers for holes were 0.7 eV too high on average, and Al₂O₃'s and HfO₂'s on silicon 0.9 to 2.3 eV too high. Nine of the alloy channels weren't compared, SiGe among them. The channel's gap, which the barrier for electrons subtracts, is unchecked, as are the density, the permittivity and the bonds.", "properties": {}}, "caveats": ["The potential feels no long-range field, and it sets where the ions near the interface end up, and so the interface's dipole. Melting eight pairs again in r²SCAN moved their mean barriers by up to 0.7 eV, and the standard errors leave that out.", "A stack has a gap if r²SCAN gives it over 0.3 eV at its one k-point. The others are averaged in, and the mean is unsound if they are the majority.", "By our own rule, a cell is partly crystallised if its cations' strongest Bragg peak is over half a perfect crystal's. Glassy ones have 0.15 to 0.4 of it, and some lie between.", "The hybrid's gaps of these glasses can miss those of real films by about 2 eV either way. Silica's is 9.9 eV against a measured 8.9 (Afanas'ev and Stesmans, 2000)."], "this_stack": {"electron_barrier_ev": 2.418, "hole_barrier_ev": 2.47, "r2scan_gap_at_one_k_point_ev": 1.586}, "mean_of_all_stacks": {"electron_barrier_ev": 1.681, "hole_barrier_ev": 3.207, "percent_with_a_gap": 100.0}, "partly_crystallised": false, "strongest_bragg_peak_of_the_cations": 0.226, "mean_atom_of_the_channel_faces": {"bonds_to_insulator_anions": 2.125, "bonds_to_insulator_cations": 0.0, "bonds_along_the_face": 0.0, "share_with_under_four_bonds": 0.0}, "largest_force_left_ev_angstrom": 0.453, "quench_ps": 13.8, "structure_from_learned_potential": {"lattice_angstrom": [[11.782, 0.0, 0.0], [0.0, 11.782, 0.0], [0.0, 0.0, 38.583]], "sites_fractional": [["Ga", 0.9845, 0.9875, 0.375], ["In", 0.2098, 0.2115, 0.3813], ["Ga", 0.9918, 0.492, 0.3716], ["In", 0.2794, 0.7749, 0.3904], ["Ga", 0.4889, 0.9881, 0.3832], ["In", 0.7837, 0.2963, 0.3829], ["Ga", 0.5339, 0.5403, 0.383], ["In", 0.7625, 0.7597, 0.3834], ["As", 0.1178, 0.3652, 0.3405], ["As", 0.3808, 0.1238, 0.3466], ["As", 0.1236, 0.867, 0.3458], ["As", 0.3903, 0.6384, 0.3468], ["As", 0.616, 0.3827, 0.3463], ["As", 0.8788, 0.1361, 0.3434], ["As", 0.6165, 0.8755, 0.3457], ["As", 0.887, 0.6369, 0.341], ["Ga", 0.9975, 0.2475, 0.3033], ["In", 0.25, 0.9985, 0.306], ["Ga", 0.0065, 0.7527, 0.3045], ["In", 0.2574, 0.5056, 0.3068], ["Ga", 0.5015, 0.2541, 0.3073], ["In", 0.7473, 0.0024, 0.3062], ["Ga", 0.5017, 0.7545, 0.3058], ["In", 0.75, 0.5022, 0.3056], ["As", 0.1151, 0.125, 0.2672], ["As", 0.385, 0.375, 0.2672], ["As", 0.1151, 0.625, 0.2672], ["As", 0.385, 0.875, 0.2672], ["As", 0.6151, 0.125, 0.2672], ["As", 0.885, 0.375, 0.2672], ["As", 0.6151, 0.625, 0.2672], ["As", 0.885, 0.875, 0.2672], ["Ga", 0.0, 0.0, 0.229], ["In", 0.25, 0.25, 0.229], ["Ga", 0.0, 0.5, 0.229], ["In", 0.25, 0.75, 0.229], ["Ga", 0.5, 0.0, 0.229], ["In", 0.75, 0.25, 0.229], ["Ga", 0.5, 0.5, 0.229], ["In", 0.75, 0.75, 0.229], ["As", 0.1151, 0.375, 0.1908], ["As", 0.385, 0.125, 0.1908], ["As", 0.1151, 0.875, 0.1908], ["As", 0.385, 0.625, 0.1908], ["As", 0.6151, 0.375, 0.1908], ["As", 0.885, 0.125, 0.1908], ["As", 0.6151, 0.875, 0.1908], ["As", 0.885, 0.625, 0.1908], ["Ga", 0.0, 0.25, 0.1527], ["In", 0.25, 0.0, 0.1527], ["Ga", 0.0, 0.75, 0.1527], ["In", 0.25, 0.5, 0.1527], ["Ga", 0.5, 0.25, 0.1527], ["In", 0.75, 0.0, 0.1527], ["Ga", 0.5, 0.75, 0.1527], ["In", 0.75, 0.5, 0.1527], ["As", 0.1151, 0.125, 0.1145], ["As", 0.385, 0.375, 0.1145], ["As", 0.1151, 0.625, 0.1145], ["As", 0.385, 0.875, 0.1145], ["As", 0.6151, 0.125, 0.1145], ["As", 0.885, 0.375, 0.1145], ["As", 0.6151, 0.625, 0.1145], ["As", 0.885, 0.875, 0.1145], ["Ga", 0.0009, 0.0003, 0.0795], ["In", 0.2509, 0.2509, 0.0767], ["Ga", 0.0019, 0.5023, 0.079], ["In", 0.2513, 0.749, 0.0765], ["Ga", 0.5044, 0.9988, 0.0759], ["In", 0.7477, 0.2501, 0.0766], ["Ga", 0.5023, 0.5022, 0.0744], ["In", 0.744, 0.7507, 0.0754], ["As", 0.1231, 0.3924, 0.0418], ["As", 0.3797, 0.1183, 0.0391], ["As", 0.1118, 0.8791, 0.0411], ["As", 0.3842, 0.6313, 0.0365], ["As", 0.6202, 0.3711, 0.035], ["As", 0.8959, 0.1294, 0.042], ["As", 0.6226, 0.8842, 0.0363], ["As", 0.8855, 0.6163, 0.04], ["Ga", 0.015, 0.2621, 0.0072], ["In", 0.2027, 0.0358, 0.0029], ["Ga", 0.984, 0.7588, 0.0058], ["In", 0.2613, 0.4977, 0.9978], ["Ga", 0.4748, 0.257, 0.0022], ["In", 0.7962, 0.9912, 0.0002], ["Ga", 0.4799, 0.7796, 0.0009], ["In", 0.7899, 0.4642, 0.9994], ["O", 0.4338, 0.4967, 0.4174], ["Nb", 0.4303, 0.8375, 0.462], ["Ga", 0.1499, 0.8476, 0.5594], ["O", 0.4884, 0.0105, 0.9208], ["Ga", 0.8736, 0.8862, 0.448], ["O", 0.608, 0.87, 0.5436], ["O", 0.5112, 0.2263, 0.9552], ["O", 0.3726, 0.8549, 0.974], ["O", 0.0527, 0.7169, 0.823], ["O", 0.5202, 0.0168, 0.8515], ["O", 0.0141, 0.7616, 0.9012], ["O", 0.147, 0.7595, 0.5201], ["O", 0.4835, 0.3582, 0.8884], ["O", 0.1425, 0.519, 0.9601], ["Nb", 0.4497, 0.9582, 0.806], ["O", 0.9244, 0.5877, 0.785], ["O", 0.04, 0.2132, 0.9176], ["O", 0.8821, 0.1208, 0.8664], ["Nb", 0.3946, 0.6679, 0.8311], ["O", 0.3828, 0.6541, 0.7851], ["O", 0.194, 0.2473, 0.4334], ["O", 0.9563, 0.5308, 0.9115], ["Nb", 0.9176, 0.8013, 0.6197], ["O", 0.9066, 0.9493, 0.9086], ["O", 0.5604, 0.0773, 0.4158], ["O", 0.2732, 0.7552, 0.8446], ["O", 0.1059, 0.1812, 0.8424], ["O", 0.7234, 0.5465, 0.8949], ["Nb", 0.0095, 0.8866, 0.9375], ["O", 0.662, 0.6606, 0.4995], ["Nb", 0.7023, 0.6179, 0.4551], ["O", 0.0359, 0.8336, 0.5899], ["O", 0.7263, 0.2227, 0.924], ["O", 0.9001, 0.8652, 0.9791], ["O", 0.288, 0.8205, 0.5794], ["O", 0.2983, 0.4197, 0.4711], ["O", 0.0574, 0.7324, 0.9643], ["Nb", 0.4629, 0.4451, 0.462], ["Nb", 0.9645, 0.2428, 0.8481], ["Nb", 0.2042, 0.3002, 0.4791], ["O", 0.3804, 0.3711, 0.9859], ["O", 0.3411, 0.2732, 0.835], ["Nb", 0.8914, 0.7219, 0.808], ["O", 0.7748, 0.8323, 0.5962], ["Nb", 0.8165, 0.9685, 0.8606], ["Nb", 0.8835, 0.2316, 0.9354], ["O", 0.5546, 0.5942, 0.8404], ["Nb", 0.6669, 0.9477, 0.5913], ["O", 0.6997, 0.0175, 0.6361], ["O", 0.4157, 0.782, 0.5095], ["O", 0.0709, 0.3827, 0.4861], ["O", 0.1378, 0.1987, 0.9843], ["O", 0.8798, 0.4313, 0.3997], ["Nb", 0.1907, 0.1694, 0.9325], ["O", 0.49, 0.816, 0.8342], ["Nb", 0.0207, 0.1433, 0.4454], ["Nb", 0.6093, 0.1123, 0.9351], ["O", 0.9819, 0.4258, 0.8378], ["O", 0.0172, 0.832, 0.4589], ["O", 0.6567, 0.6147, 0.4024], ["O", 0.0716, 0.5132, 0.4132], ["O", 0.8795, 0.33, 0.8881], ["O", 0.8594, 0.6525, 0.8566], ["Nb", 0.0811, 0.6142, 0.9268], ["Nb", 0.6878, 0.665, 0.86], ["O", 0.3589, 0.5248, 0.9333], ["O", 0.4107, 0.8378, 0.8978], ["Nb", 0.1247, 0.7317, 0.474], ["Nb", 0.1199, 0.7793, 0.8615], ["O", 0.7582, 0.4675, 0.8345], ["O", 0.2497, 0.0741, 0.8962], ["O", 0.9047, 0.9001, 0.6606], ["O", 0.2787, 0.2947, 0.9263], ["Nb", 0.4326, 0.8394, 0.5635], ["O", 0.9033, 0.334, 0.9755], ["O", 0.4003, 0.8935, 0.4106], ["O", 0.7762, 0.7593, 0.4384], ["O", 0.3433, 0.5201, 0.8449], ["O", 0.5437, 0.3959, 0.8058], ["O", 0.087, 0.0084, 0.9559], ["O", 0.4078, 0.8646, 0.7696], ["O", 0.7935, 0.9087, 0.4918], ["Nb", 0.3305, 0.9214, 0.9315], ["Nb", 0.9134, 0.4192, 0.7861], ["O", 0.9223, 0.6631, 0.6321], ["O", 0.1294, 0.9321, 0.8535], ["O", 0.2994, 0.9623, 0.4762], ["O", 0.4848, 0.2805, 0.4612], ["Nb", 0.4219, 0.3921, 0.9341], ["O", 0.6212, 0.4771, 0.4563], ["O", 0.3952, 0.9937, 0.5404], ["O", 0.4907, 0.6918, 0.565], ["O", 0.7651, 0.0067, 0.8153], ["O", 0.9553, 0.2856, 0.4412], ["O", 0.1575, 0.9921, 0.5419], ["O", 0.6996, 0.8352, 0.8601], ["O", 0.7243, 0.6688, 0.8082], ["O", 0.0088, 0.3843, 0.7551], ["Nb", 0.4915, 0.7317, 0.75], ["O", 0.848, 0.8378, 0.7771], ["O", 0.3183, 0.0359, 0.8168], ["O", 0.2997, 0.0675, 0.9583], ["O", 0.6017, 0.7178, 0.9016], ["O", 0.175, 0.6314, 0.8903], ["Nb", 0.4314, 0.3845, 0.8426], ["O", 0.9024, 0.0463, 0.4494], ["Nb", 0.635, 0.6029, 0.9391], ["O", 0.897, 0.257, 0.8061], ["O", 0.459, 0.5279, 0.5029], ["O", 0.5171, 0.7197, 0.4498], ["Nb", 0.9784, 0.4581, 0.4482], ["O", 0.8787, 0.1075, 0.9612], ["O", 0.5126, 0.9146, 0.6008], ["O", 0.1916, 0.8594, 0.9213], ["O", 0.4462, 0.7243, 0.7085], ["O", 0.6524, 0.0533, 0.9753], ["Nb", 0.5534, 0.9043, 0.8814], ["O", 0.0822, 0.0858, 0.4011], ["O", 0.2892, 0.2142, 0.5125], ["Nb", 0.6022, 0.1789, 0.4499], ["O", 0.108, 0.1357, 0.4848], ["O", 0.8434, 0.5362, 0.4608], ["Nb", 0.7604, 0.9453, 0.6775], ["O", 0.9125, 0.8639, 0.8435], ["O", 0.577, 0.5885, 0.7593], ["Ga", 0.2097, 0.0662, 0.8491], ["Nb", 0.8689, 0.4835, 0.8707], ["O", 0.7696, 0.5901, 0.9628], ["O", 0.5737, 0.0213, 0.7818], ["O", 0.7148, 0.2581, 0.4305], ["Nb", 0.719, 0.9446, 0.7694], ["O", 0.6848, 0.0031, 0.8989], ["O", 0.7102, 0.0481, 0.5568], ["O", 0.7589, 0.4293, 0.7668], ["O", 0.6613, 0.1267, 0.4917], ["Ga", 0.519, 0.6577, 0.5196], ["O", 0.2609, 0.7471, 0.4449], ["O", 0.0562, 0.5941, 0.473], ["Nb", 0.273, 0.0484, 0.5149], ["O", 0.8826, 0.897, 0.398], ["O", 0.5586, 0.6948, 0.9701], ["O", 0.5729, 0.4608, 0.9471], ["O", 0.7597, 0.0069, 0.7258], ["O", 0.6875, 0.8223, 0.6802], ["Nb", 0.6521, 0.5079, 0.7932], ["O", 0.6306, 0.8227, 0.7563], ["O", 0.5486, 0.9375, 0.4765], ["Nb", 0.6689, 0.9713, 0.5101]]}, "structure_after_r2scan": {"lattice_angstrom": [[11.782, 0.0, 0.0], [0.0, 11.782, 0.0], [0.0, 0.0, 38.583]], "sites_fractional": [["Ga", 0.982, 0.9818, 0.3735], ["In", 0.2069, 0.2049, 0.3806], ["Ga", 0.9919, 0.4897, 0.3699], ["In", 0.2743, 0.7677, 0.3889], ["Ga", 0.4835, 0.9822, 0.3813], ["In", 0.7916, 0.2907, 0.3849], ["Ga", 0.5296, 0.5352, 0.3814], ["In", 0.7598, 0.7537, 0.3815], ["As", 0.1173, 0.3602, 0.34], ["As", 0.38, 0.1235, 0.3459], ["As", 0.1218, 0.862, 0.3447], ["As", 0.3884, 0.6364, 0.3452], ["As", 0.6171, 0.3748, 0.3474], ["As", 0.8784, 0.1337, 0.3429], ["As", 0.6134, 0.8705, 0.3446], ["As", 0.8873, 0.6342, 0.3397], ["Ga", 0.9959, 0.2456, 0.303], ["In", 0.2488, 0.9972, 0.306], ["Ga", 0.0047, 0.7515, 0.3036], ["In", 0.2552, 0.5031, 0.3069], ["Ga", 0.5025, 0.2542, 0.3071], ["In", 0.745, 0.0004, 0.3065], ["Ga", 0.4999, 0.7522, 0.3048], ["In", 0.7466, 0.4979, 0.3063], ["As", 0.1151, 0.125, 0.2672], ["As", 0.385, 0.375, 0.2672], ["As", 0.1151, 0.625, 0.2672], ["As", 0.385, 0.875, 0.2672], ["As", 0.6151, 0.125, 0.2672], ["As", 0.885, 0.375, 0.2672], ["As", 0.6151, 0.625, 0.2672], ["As", 0.885, 0.875, 0.2672], ["Ga", 0.0, 0.0, 0.229], ["In", 0.25, 0.25, 0.229], ["Ga", 0.0, 0.5, 0.229], ["In", 0.25, 0.75, 0.229], ["Ga", 0.5, 0.0, 0.229], ["In", 0.75, 0.25, 0.229], ["Ga", 0.5, 0.5, 0.229], ["In", 0.75, 0.75, 0.229], ["As", 0.1151, 0.375, 0.1908], ["As", 0.385, 0.125, 0.1908], ["As", 0.1151, 0.875, 0.1908], ["As", 0.385, 0.625, 0.1908], ["As", 0.6151, 0.375, 0.1908], ["As", 0.885, 0.125, 0.1908], ["As", 0.6151, 0.875, 0.1908], ["As", 0.885, 0.625, 0.1908], ["Ga", 0.0, 0.25, 0.1527], ["In", 0.25, 0.0, 0.1527], ["Ga", 0.0, 0.75, 0.1527], ["In", 0.25, 0.5, 0.1527], ["Ga", 0.5, 0.25, 0.1527], ["In", 0.75, 0.0, 0.1527], ["Ga", 0.5, 0.75, 0.1527], ["In", 0.75, 0.5, 0.1527], ["As", 0.1151, 0.125, 0.1145], ["As", 0.385, 0.375, 0.1145], ["As", 0.1151, 0.625, 0.1145], ["As", 0.385, 0.875, 0.1145], ["As", 0.6151, 0.125, 0.1145], ["As", 0.885, 0.375, 0.1145], ["As", 0.6151, 0.625, 0.1145], ["As", 0.885, 0.875, 0.1145], ["Ga", 0.0025, 0.9951, 0.0772], ["In", 0.2506, 0.2517, 0.0761], ["Ga", 0.0039, 0.5009, 0.0773], ["In", 0.2499, 0.7501, 0.0754], ["Ga", 0.5052, 0.9964, 0.0759], ["In", 0.7467, 0.2503, 0.0766], ["Ga", 0.502, 0.4991, 0.0751], ["In", 0.7496, 0.749, 0.0756], ["As", 0.1185, 0.3842, 0.0381], ["As", 0.384, 0.1213, 0.038], ["As", 0.1099, 0.8715, 0.0359], ["As", 0.3851, 0.6239, 0.0378], ["As", 0.618, 0.3707, 0.0346], ["As", 0.8886, 0.1239, 0.0416], ["As", 0.628, 0.8837, 0.0368], ["As", 0.8886, 0.618, 0.0378], ["Ga", 0.0093, 0.2439, 0.0054], ["In", 0.215, 0.0338, 0.0033], ["Ga", 0.9767, 0.7561, 0.9983], ["In", 0.2569, 0.4986, 0.9972], ["Ga", 0.4736, 0.2624, 0.0], ["In", 0.7838, 0.9975, 0.997], ["Ga", 0.5104, 0.7499, 0.0043], ["In", 0.7934, 0.4577, 0.001], ["O", 0.4228, 0.4918, 0.4141], ["Nb", 0.4191, 0.8317, 0.4598], ["Ga", 0.1357, 0.8376, 0.5588], ["O", 0.4673, 0.9926, 0.9172], ["Ga", 0.8665, 0.881, 0.4457], ["O", 0.5927, 0.862, 0.5399], ["O", 0.499, 0.2096, 0.9547], ["O", 0.4159, 0.8321, 0.9754], ["O", 0.0299, 0.7367, 0.8118], ["O", 0.448, 0.0137, 0.8445], ["O", 0.035, 0.7892, 0.8918], ["O", 0.1354, 0.7508, 0.519], ["O", 0.4486, 0.3093, 0.8841], ["O", 0.1719, 0.569, 0.9561], ["Nb", 0.3919, 0.9354, 0.7994], ["O", 0.884, 0.5919, 0.7807], ["O", 0.0224, 0.2121, 0.9143], ["O", 0.8529, 0.1143, 0.862], ["Nb", 0.3588, 0.6629, 0.8373], ["O", 0.3598, 0.6347, 0.7923], ["O", 0.19, 0.2376, 0.4327], ["O", 0.0024, 0.5518, 0.901], ["Nb", 0.9016, 0.788, 0.6185], ["O", 0.8382, 0.9204, 0.9031], ["O", 0.5621, 0.0704, 0.4124], ["O", 0.2624, 0.7982, 0.8282], ["O", 0.0638, 0.1989, 0.8338], ["O", 0.7305, 0.5342, 0.8918], ["Nb", 0.9592, 0.8807, 0.929], ["O", 0.6514, 0.6537, 0.4959], ["Nb", 0.6978, 0.6086, 0.4525], ["O", 0.0227, 0.8233, 0.5897], ["O", 0.7141, 0.2157, 0.9236], ["O", 0.8858, 0.8688, 0.9776], ["O", 0.2759, 0.8095, 0.5773], ["O", 0.2897, 0.4111, 0.4691], ["O", 0.0118, 0.7283, 0.9524], ["Nb", 0.4536, 0.4379, 0.4583], ["Nb", 0.9242, 0.2488, 0.8459], ["Nb", 0.1965, 0.2922, 0.4783], ["O", 0.3772, 0.3752, 0.9832], ["O", 0.2864, 0.2468, 0.8302], ["Nb", 0.8595, 0.7351, 0.8018], ["O", 0.7626, 0.8193, 0.5924], ["Nb", 0.777, 0.9698, 0.8537], ["Nb", 0.8713, 0.2324, 0.9341], ["O", 0.5251, 0.5989, 0.8423], ["Nb", 0.6568, 0.936, 0.5883], ["O", 0.687, 0.0125, 0.6313], ["O", 0.4053, 0.7719, 0.5066], ["O", 0.0596, 0.3738, 0.4828], ["O", 0.1161, 0.1628, 0.9815], ["O", 0.8741, 0.4385, 0.3977], ["Nb", 0.1658, 0.1407, 0.9254], ["O", 0.4678, 0.8076, 0.8291], ["Nb", 0.0146, 0.138, 0.4428], ["Nb", 0.5925, 0.1047, 0.9284], ["O", 0.954, 0.4346, 0.8333], ["O", 0.0108, 0.8293, 0.4569], ["O", 0.6521, 0.6113, 0.4002], ["O", 0.0727, 0.5051, 0.4113], ["O", 0.8696, 0.3415, 0.8877], ["O", 0.8504, 0.6543, 0.8536], ["Nb", 0.1263, 0.6545, 0.9187], ["Nb", 0.668, 0.6527, 0.8583], ["O", 0.338, 0.4934, 0.9189], ["O", 0.3981, 0.8124, 0.8931], ["Nb", 0.1165, 0.7283, 0.4726], ["Nb", 0.1101, 0.8109, 0.8458], ["O", 0.7229, 0.4924, 0.8304], ["O", 0.2168, 0.0985, 0.8833], ["O", 0.8803, 0.884, 0.6596], ["O", 0.2641, 0.265, 0.9307], ["Nb", 0.4208, 0.8286, 0.5616], ["O", 0.8988, 0.3225, 0.9761], ["O", 0.3899, 0.8909, 0.408], ["O", 0.7733, 0.7503, 0.4362], ["O", 0.3234, 0.497, 0.8442], ["O", 0.5074, 0.3616, 0.8079], ["O", 0.0619, 0.9924, 0.9316], ["O", 0.3624, 0.8349, 0.7627], ["O", 0.782, 0.9029, 0.4882], ["Nb", 0.3449, 0.8818, 0.9362], ["Nb", 0.8833, 0.4264, 0.7834], ["O", 0.9076, 0.6485, 0.6293], ["O", 0.1064, 0.9616, 0.8409], ["O", 0.2825, 0.9533, 0.4742], ["O", 0.4765, 0.2736, 0.4561], ["Nb", 0.4, 0.3665, 0.9301], ["O", 0.6116, 0.471, 0.4519], ["O", 0.3801, 0.9802, 0.5382], ["O", 0.4794, 0.6811, 0.5619], ["O", 0.7141, 0.9947, 0.8094], ["O", 0.9503, 0.2801, 0.434], ["O", 0.1423, 0.981, 0.5402], ["O", 0.6634, 0.8346, 0.8625], ["O", 0.7031, 0.7068, 0.811], ["O", 0.9819, 0.3857, 0.754], ["Nb", 0.4563, 0.7043, 0.751], ["O", 0.8141, 0.8409, 0.7678], ["O", 0.2744, 0.0375, 0.8002], ["O", 0.2708, 0.0224, 0.9514], ["O", 0.5983, 0.6858, 0.9041], ["O", 0.2029, 0.6639, 0.8749], ["Nb", 0.3879, 0.3532, 0.8412], ["O", 0.8954, 0.0418, 0.4458], ["Nb", 0.6386, 0.572, 0.9377], ["O", 0.8471, 0.2701, 0.8059], ["O", 0.4518, 0.5198, 0.4992], ["O", 0.5028, 0.715, 0.4458], ["Nb", 0.9744, 0.4544, 0.4457], ["O", 0.8734, 0.1, 0.9567], ["O", 0.5027, 0.9006, 0.5986], ["O", 0.2172, 0.7929, 0.9337], ["O", 0.4133, 0.6671, 0.7108], ["O", 0.6509, 0.0208, 0.9621], ["Nb", 0.5147, 0.909, 0.8719], ["O", 0.0809, 0.0786, 0.3993], ["O", 0.2807, 0.2024, 0.5105], ["Nb", 0.5958, 0.1718, 0.4474], ["O", 0.0956, 0.1306, 0.4833], ["O", 0.836, 0.5254, 0.4595], ["Nb", 0.7343, 0.9354, 0.6733], ["O", 0.8797, 0.8697, 0.8358], ["O", 0.5544, 0.5748, 0.7656], ["Ga", 0.1933, 0.1083, 0.835], ["Nb", 0.8845, 0.5071, 0.8726], ["O", 0.7824, 0.5385, 0.9552], ["O", 0.5211, 0.9933, 0.7759], ["O", 0.7108, 0.2538, 0.4306], ["Nb", 0.6705, 0.929, 0.7633], ["O", 0.6372, 0.0334, 0.8833], ["O", 0.702, 0.0359, 0.5536], ["O", 0.7256, 0.409, 0.7646], ["O", 0.6479, 0.1196, 0.49], ["Ga", 0.5095, 0.6497, 0.5165], ["O", 0.2508, 0.7409, 0.4428], ["O", 0.0467, 0.5912, 0.47], ["Nb", 0.2582, 0.0376, 0.5133], ["O", 0.8782, 0.8911, 0.3955], ["O", 0.5894, 0.653, 0.9768], ["O", 0.5545, 0.44, 0.939], ["O", 0.711, 0.9964, 0.7205], ["O", 0.6546, 0.8156, 0.6715], ["Nb", 0.6199, 0.4699, 0.7943], ["O", 0.5916, 0.8028, 0.7485], ["O", 0.5363, 0.9326, 0.4736], ["Nb", 0.6583, 0.9644, 0.5076]]}, "definitions": "The barrier for holes is the channel's valence edge less the insulator's, and that for electrons is the insulator's conduction edge less the channel's. By our own rule, the glass's valence edge passes over one filled level for every 20 anions, which in oxides usually puts it 0.2 to 0.7 eV under the highest, and with nitrogen can put it further. Its conduction edge passes over up to as many empty levels that are spread over fewer than ten atoms.", "run_times": ["r²SCAN and HSE06 on the channel's crystal in our DFT code (8 atoms): 279 s on 16 vCPUs (AMD EPYC).", "melt, quench and vibrations of the glass with PET-MAD, 6 runs (102 atoms): 2,081 to 2,597 s each on 4 vCPUs (AMD EPYC).", "r²SCAN relaxation of the glass in our DFT code, 6 runs (102 atoms): 242 to 1,016 s each on 16 vCPUs (AMD EPYC, Intel Xeon).", "levels of the glass in our DFT code, once with HSE06 and twice with dielectric-dependent PBE0, 6 runs (102 atoms): 358 to 429 s each on 16 vCPUs (AMD EPYC).", "melt and quench of the insulator on the channel with PET-MAD, 10 runs (236 atoms): 868 to 1,286 s each on 16 vCPUs (AMD EPYC).", "r²SCAN relaxation of the stack in our DFT code, 10 runs (236 atoms): 397 to 866 s each on 16 vCPUs (AMD EPYC, Intel Xeon)."]}